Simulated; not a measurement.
{"formula": "La2FeGe2", "space_group": "C2/m", "property": "altermagnetism and spin splitting", "method": {"name": "r²SCAN", "program": "dft", "known_error": "Its classing of a given order agreed with a second analysis for all 137 antiferromagnets in our tests, so it is as sure as the calculated order and structure."}, "notes": ["These values belong to the calculated collinear order, which may well not be the real one, and another order would have others.", "In the calculated order, spins are opposed in half of the Fe–Fe pairs at 3.37 Å and in all at 4.36 Å. The real crystal's pattern can be another.", "The remaining notes are on the crystal's structure and ground state.", "r²SCAN puts the magnetic metals Cr, Fe and Co too low in energy beside many of their compounds, so one that has been made can seem unstable, most of all where that element is among its competing phases.", "r²SCAN can give a metal moments that are too large, or that the real one lacks, and can choose the wrong order."], "caution": "The crystal's structure or ground state is in some doubt; see the notes after the results.", "structure": {"cell": {"a": 11.64, "b": 4.362, "c": 10.765, "beta": 118.99}, "sites": [["La", "4i", 0.0014, 0, 0.1666], ["La", "4i", 0.1866, 0, 0.6016], ["Fe", "4i", 0.2831, 0, 0.1326], ["Ge", "4i", 0.3296, 0, 0.9262], ["Ge", "4i", 0.4983, 0, 0.6288]], "relaxed_in": "r²SCAN", "starting_structure": "a guess, made by putting other elements into a structure that a learned potential had relaxed, and scaling its cell"}, "values": {"is_altermagnet": false, "largest_spin_moment_within_a_sphere_μB": 2.87}, "ground_state": {"method": "r²SCAN", "program": "dft", "energy_above_hull_meV_per_atom": 89, "magnetic_order": "antiferromagnetic"}, "notes_on_the_results": {"notes": ["It isn't an altermagnet, since a translation takes one spin's atoms to the other's, which makes the two spins' bands the same at every k-point. None of the orders that were searched is one.", "The remaining notes are on the crystal's structure and ground state.", "In its magnetic order, a distortion strains the crystal by up to 0.3% and shifts atoms by up to 0.03 Å, which is averaged out in the structure that is given."]}}